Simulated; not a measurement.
{"formula": "Y6Al2ON", "space_group": "Fm-3m", "property": "Bader charges", "method": {"name": "r²SCAN, with Bader's analysis of the density", "program": "our DFT code", "known_error": "In our tests on over 100 crystals, our DFT code's and VASP's mean charges of an element differed by 0.01 e in the median, and by about 0.3 e at most, in perchlorates, where our DFT code's match a calculation with all the electrons."}, "notes": ["A Bader charge is not an oxidation state: in a salt it's usually smaller, and in an alloy it also counts how the atoms share the space.", "Our own script averages the atoms' charges, and gives any maximum of the density on a bond between two like atoms of a non-metal or metalloid to those atoms.", "Electrons between the atoms, as in an electride, count as an atom's unless the density has a maximum there."], "values": {"mean_charges_e": {"Y": 1.39, "Al": -2.3, "O": -1.59, "N": -2.12}, "mean_basin_volumes_Å3": {"Y": 17.7, "Al": 39.6, "O": 13.0, "N": 15.0}}, "structure": {"cell": {"a": 9.483}, "sites": [["Y", "24e", 0.2519, 0, 0], ["Al", "8c", 0.25, 0.25, 0.25], ["O", "4a", 0, 0, 0], ["N", "4b", 0.5, 0.5, 0.5]], "relaxed_in": "r²SCAN", "starting_structure": "a calculated one from the Alexandria database"}, "ground_state": {"method": "r²SCAN", "program": "our DFT code", "energy_above_hull_meV_per_atom": 0, "magnetic_order": "none"}, "run_times": {"this_property": ["Our DFT code, r²SCAN single point with Bader charges (10 atoms, 432 k-points): 12 s on 4 vCPUs (AMD EPYC)."]}}